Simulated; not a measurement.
{"series": "Adatoms on one layer of pseudomorphic Re on Ru(0001)", "what_changes": "the adatom", "about": "These values are gathered from the members' own records, and the series may have further members that aren't given here. A pair of members is compared in the methods that have both. The methods disagree on it if two put it in opposite orders, each by more than any stated margin, and it's otherwise too close to tell if one is within that margin. Signs are counted likewise. A percentage is null where the mean size is within the margin. Agreement between methods doesn't show that they're right.", "quantities": [{"quantity": "barrier for hopping, in the easiest direction, in eV", "methods_and_checks": ["Plane-wave PAW in the DFT code. Sites and paths were searched on a learned potential that was corrected to each member's first method, and were converged in every semilocal one, while any hybrid's values are single points. A barrier for hopping is the highest saddle on the lowest route that was found from the adatom's lowest site to a copy of it, less that site's energy. On flat faces, mostly of metals, r²SCAN+rVV10's barriers have a median error of 26% against 87 measurements, which misses our mark of 20%. No strained, capped, alloyed or partly covered metal was among them."], "members": [{"member": "Co", "r²SCAN+rVV10": 0.208, "PBEsol": 0.34, "RPBE": 0.277}, {"member": "Cu", "r²SCAN+rVV10": 0.138, "PBEsol": 0.14, "RPBE": 0.118}, {"member": "Mo", "r²SCAN+rVV10": 0.482, "PBEsol": 0.505, "RPBE": 0.466}, {"member": "W", "r²SCAN+rVV10": 0.513, "PBEsol": 0.533, "RPBE": 0.505}], "agreement": {"margin": 0.02, "all methods": {"on_each_member's_sign": {"agree": 4, "disagree": 0}, "on_each_pair's_order": {"agree": 6, "disagree": 0}}, "PBEsol against r²SCAN+rVV10": {"on_each_member's_sign": {"agree": 4, "disagree": 0}, "on_each_pair's_order": {"agree": 6, "disagree": 0}, "mean_difference": 0.0443, "mean_absolute_difference_as_percent_of_the_mean_size": 13.2, "mean_absolute_difference_in_changes_between_members_as_percent_of_their_mean_size": 28.1}, "RPBE against r²SCAN+rVV10": {"on_each_member's_sign": {"agree": 4, "disagree": 0}, "on_each_pair's_order": {"agree": 6, "disagree": 0}, "mean_difference": 0.00625, "mean_absolute_difference_as_percent_of_the_mean_size": 8.4, "mean_absolute_difference_in_changes_between_members_as_percent_of_their_mean_size": 19.7}}}, {"quantity": "adsorption energy, in eV", "methods_and_checks": ["Plane-wave PAW in the DFT code. Sites and paths were searched on a learned potential that was corrected to each member's first method, and were converged in every semilocal one, while any hybrid's values are single points. An adsorption energy is from the clean slab and the free atom, and is negative where the atom binds. Against 26 measured adsorption energies of metal atoms, nearly all on metals, r²SCAN+rVV10's median error is 26% (0.53 eV; always guessing the measured median gives 15%), and it binds too strongly in 21. That misses our mark of 10%."], "members": [{"member": "Co", "r²SCAN+rVV10": -4.349, "PBEsol": -5.184, "RPBE": -3.958}, {"member": "Cu", "r²SCAN+rVV10": -3.882, "PBEsol": -3.847, "RPBE": -3.047}, {"member": "Mo", "r²SCAN+rVV10": -5.156, "PBEsol": -6.195, "RPBE": -4.968}, {"member": "W", "r²SCAN+rVV10": -6.843, "PBEsol": -7.654, "RPBE": -6.401}], "agreement": {"margin": 0.02, "all methods": {"on_each_member's_sign": {"agree": 4, "disagree": 0}, "on_each_pair's_order": {"agree": 6, "disagree": 0}}, "PBEsol against r²SCAN+rVV10": {"on_each_member's_sign": {"agree": 4, "disagree": 0}, "on_each_pair's_order": {"agree": 6, "disagree": 0}, "mean_difference": -0.663, "mean_absolute_difference_as_percent_of_the_mean_size": 13.4, "mean_absolute_difference_in_changes_between_members_as_percent_of_their_mean_size": 33.5}, "RPBE against r²SCAN+rVV10": {"on_each_member's_sign": {"agree": 4, "disagree": 0}, "on_each_pair's_order": {"agree": 6, "disagree": 0}, "mean_difference": 0.464, "mean_absolute_difference_as_percent_of_the_mean_size": 9.2, "mean_absolute_difference_in_changes_between_members_as_percent_of_their_mean_size": 20.6}}}]}